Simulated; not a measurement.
{"formula": "Ni3Pt2", "space_group": "P-1", "property": "Bader charges", "method": {"name": "r²SCAN, with Bader's analysis of the density", "program": "our DFT code", "known_error": "In our tests on over 100 crystals, our DFT code's and VASP's mean charges of an element differed by 0.01 e in the median, and by about 0.3 e at most, in perchlorates, where our DFT code's match a calculation with all the electrons."}, "notes": ["Sites are numbered by element in the order of the structure's list, and are given only where an element's atoms differ by 0.05 e or more.", "A Bader charge is not an oxidation state: in a salt it's usually smaller, and in an alloy it also counts how the atoms share the space.", "Our own script averages the atoms' charges, and gives any maximum of the density on a bond between two like atoms of a non-metal or metalloid to those atoms.", "Electrons between the atoms, as in an electride, count as an atom's unless the density has a maximum there.", "The values leave out spin–orbit coupling.", "The remaining notes are on the crystal's structure and ground state.", "r²SCAN can give a metal moments that are too large, or that the real one lacks, and can choose the wrong order."], "structure": {"cell": {"a": 4.533, "b": 5.306, "c": 5.814, "alpha": 103.12, "beta": 96.97, "gamma": 107.3}, "sites": [["Ni", "2i", 0.1039, 0.4534, 0.2135], ["Ni", "2i", 0.2972, 0.8349, 0.5958], ["Ni", "2i", 0.3041, 0.3597, 0.5976], ["Pt", "2i", 0.1014, 0.9562, 0.2239], ["Pt", "2i", 0.4862, 0.7415, 0.9961]], "relaxed_in": "r²SCAN", "starting_structure": "a calculated one from the Alexandria database"}, "values": {"mean_charges_e": {"Ni": 0.28, "Pt": -0.41}, "charges_of_unlike_sites_e": {"Ni1": 0.31, "Ni2": 0.28, "Ni3": 0.24, "Pt1": -0.45, "Pt2": -0.38}, "mean_basin_volumes_Å3": {"Ni": 10.4, "Pt": 16.2}}, "ground_state": {"method": "r²SCAN", "program": "our DFT code", "energy_above_hull_meV_per_atom": 39, "magnetic_order": "ferromagnetic"}, "run_times": {"this_property": ["Our DFT code, r²SCAN single point with Bader charges (10 atoms, 770 k-points, spin-polarised): 3.4 min on 16 vCPUs (AMD EPYC)."]}}